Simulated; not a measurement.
{"formula": "Zn2SiF8", "space_group": "C2/m", "property": "electronic permittivity and Born charges", "method": {"name": "HSE06 perturbation theory, with the ions held, on the structure from r²SCAN", "program": "dft", "known_error": "In our tests of HSE06 on 19 crystals without moments, the electronic permittivity was typically 2% from the measured one, and at worst 35% too low."}, "notes": ["The indices and the reflectance, at normal incidence, hold well below the gap and above the vibrations, and the polarisability is by Clausius and Mossotti's relation. A single permittivity is a mean over directions, and the single index and the reflectance follow from the mean electronic permittivity. The principal indices are listed lowest first, and the birefringence is their spread.", "Tensors have x along a and y in the plane of a and b, and a Born tensor is that of the atom at its site's listed position, with a row for each direction of the field. An element's sites are numbered in the structure's order.", "The structure's stability wasn't tested in HSE06.", "The remaining notes are on the crystal's structure and ground state.", "The gap of a halide in r²SCAN is typically 25 to 35% too narrow, by our tests."], "structure": {"cell": {"a": 8.72, "b": 6.461, "c": 4.208, "beta": 90.17}, "sites": [["Zn", "4i", 0.3746, 0, 0.7529], ["Si", "2a", 0, 0, 0], ["F", "4i", 0.15, 0, 0.7436], ["F", "4i", 0.3957, 0, 0.2603], ["F", "8j", 0.0919, 0.1847, 0.2121]], "relaxed_in": "r²SCAN", "starting_structure": "a calculated one from the Alexandria database"}, "values": {"electronic_permittivity": 2.17, "refractive_index": 1.47, "principal_refractive_indices": [1.469, 1.472, 1.481], "birefringence": 0.011, "reflectance_below_the_gap": 0.037, "electronic_polarisability_Å3_per_formula_unit": 7.95, "electronic_permittivity_tensor": [[2.18, 0, -0.01], [0, 2.16, 0], [-0.01, 0, 2.18]], "born_charges_e": [{"site": "Zn", "mean": 2.32, "tensor": [[2.31, 0, -0.01], [0, 2.28, 0], [-0.07, 0, 2.37]]}, {"site": "Si", "mean": 3.73, "tensor": [[3.81, 0, -0.28], [0, 3.95, 0], [0.05, 0, 3.42]]}, {"site": "F1", "mean": -1.03, "tensor": [[-1.55, 0, 0.36], [0, -0.67, 0], [0.3, 0, -0.86]]}, {"site": "F2", "mean": -1.11, "tensor": [[-1.03, 0, 0.01], [0, -0.71, 0], [0.04, 0, -1.6]]}, {"site": "F3", "mean": -1.02, "tensor": [[-0.82, -0.2, -0.11], [-0.29, -1.44, -0.29], [-0.14, -0.24, -0.81]]}]}, "ground_state": {"method": "r²SCAN", "program": "dft", "energy_above_hull_meV_per_atom": 65, "magnetic_order": "none"}, "run_times": {"this_property": ["HSE06 single point (11 atoms, 24 k-points): 11 s on 16 vCPUs (Intel Xeon).", "HSE06 DFPT permittivity and Born charges with their ground state (11 atoms, 24 k-points, further k-points of its own for the field's response): 30 s on 16 vCPUs (Intel Xeon).", "Together these used 11 vCPU-minutes."]}}